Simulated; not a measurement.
{"title": "HF splitting its H–F bond over GaF and NH, with a second HF as the proton's relay, on GaN(10-10), with one F on each top Ga and one H on each top N", "sort": "a cation's further halogenation", "process": "chemical etching, by neutral molecules or atoms in a vacuum, with no ions, light or solvent", "equation": "*GaF + *NH + HF(g) + HF(g) → *GaF–F + *NH–H + HF(g)", "notation": "A star marks an atom that is bound to the rest of the solid, a dot a dangling bond, and (g) one molecule or atom in the gas. A cation is written with every halogen that touches it, shared ones included, and without its other anions, so that isn't its valence.", "surface": "GaN(10-10), with one F on each top Ga and one H on each top N.", "molecules": ["HF, hydrogen fluoride"], "series": [{"series": "A molecule parts over two of the surface's atoms (the etchant: HF; the surface: GaN(10-10), with one F on each top Ga and one H on each top N; the site: 1; the cation's halogens: F; the atoms to which its halves are drawn: Ga and NH)", "what_changes": "the proton's relay", "here": "HF"}, {"series": "A molecule parts over two of the surface's atoms (the etchant: HF; the proton's relay: HF; the cation's halogens: F; the atoms to which its halves are drawn: a cation and NH)", "what_changes": "the surface and its site", "here": "GaN(10-10), with one F on each top Ga and one H on each top N; site 1, Ga and NH"}], "method": {"slab": "The slab was cut from the bulk crystal, with 4 bilayers and the same ending on its back. That and the lowest 2 bilayers are held. The best arrangements from annealing with the learned potential PET-MAD-S were at most 0.01 eV lower in DFT. For this record DFT relaxed all but the 60 held atoms of the slab's 120 (Ga₄₈N₄₈H₁₂F₁₂), in a periodic cell of 10.85 by 10.35 Å at 118° (0.99 nm²) that is 27.5 Å high. The cell's sides and the held atoms' places were set beforehand, with our DFT code, another plane-wave PAW code.", "dft": "Plane-wave PAW DFT in VASP 6.6.1, with a cutoff of 500 eV, the Γ point alone, Gaussian smearing of 0.01 eV and a dipole correction. Each gas is one molecule in a box, at the same cutoff. The PAW datasets are VASP's F_GW_new, Ga_d, H_GW and N_GW_new, whose projectors are applied in real space on slabs. Structures were converged on r²SCAN+rVV10's own forces, to 0.03 eV/Å unless a doubt says otherwise, by our optimiser, in which a learned potential only chooses the next point. Each energy is then a single point from a fresh start, with its total moment held at a whole number. Where a closed shell on a slab had orbitals that polarise easily, or a narrow gap, a start with opposed moments was tried too, and a triplet if that won, if the gap was narrow or, in r²SCAN+rVV10, if one atom had filled and empty levels close together. A molecule with a small gap was tried at other total moments. Other methods began from r²SCAN+rVV10's moments, and on a slab kept an open shell's total. The lowest state is given, and that search can miss a lower one. The values in HSE06-D3(BJ), rev-vdW-DF2 and RPBE are such single points on r²SCAN+rVV10's structures, and not those methods' own minima or saddles. RPBE has no dispersion term, so can put a state that dispersion binds, as it does a large adsorbed molecule, far too high. Short launches in RPBE start each run, seed its spins, and print the charges of r²SCAN+rVV10's orbitals, which they then hold still. Their energies and forces, of which VASP can warn, aren't used. HSE06's exact exchange is on VASP's coarser grid (PRECFOCK = Fast), which by an estimate puts about 1% of such cases off by 0.02 to 0.05 eV, or over 10% of a small value.", "search": "Paths were searched with the potential PET-MAD (PET-MAD-S 1.6, learned from r²SCAN without spin), with D3(BJ) added. From 4 choices of reacting atoms it relaxed 160 poses with the bonds half made, tried to climb from 14 of them to saddles, and drove the bonds from 16 other starts, and found 13 paths, repeats included. The choices were of these sorts: over two bonded atoms; over two atoms that aren't bonded. 8 of the lowest paths were then tried in DFT. The record gives one that runs downhill from the gas if there is one, and otherwise the lowest, preferring those without side reactions. Each saddle has a negative curvature in DFT, and was followed down on both sides. A lower path, or another reaction altogether, may exist. Any barrier between the gas and the path's start wasn't searched for in DFT. Beside those counts, a second search from 30 new starts, with another learned potential, offered DFT two further paths. The lowest product was also sought by a second search, from new starts.", "zero_point_terms": "They are harmonic, from the vibrations of 15 atoms at and around the reacting bonds, with all the others held. DFT's are from central differences of 0.03 Å, which soften the turning of an X–H, so that a free H₂'s or HF's reads up to about 200i cm⁻¹. "}, "known_errors": ["This sort of step hasn't been checked against measurements. Where 17 saddles from the same search were set against experiments, mostly for small molecules on silicon and metals, r²SCAN+rVV10's energy from the gas was off by 0.38 eV on average (70% of their mean size), and too low in 16. These checks, and any counts of repeated searches, are from calculations in our DFT code, another code. The quickest 26 of 28 steps that were searched afresh in both codes had the same sort of outcome, though in one a search found only a part of the path. Their r²SCAN+rVV10 barriers and other energies differed by a mean 0.018 eV (under 2%), and by at most 0.05 eV but for two reaction energies (0.13 and 0.28 eV), whose searches probably found different products. The other 2 weren't compared.", "In a random 44 steps with a whole barrier, a harder search from another seed moved that by a mean 0.04 eV (3%), and lowered no highest saddle by over 0.05 eV, but in two it found only a barrier 0.3 or 0.5 eV (5 or 48%) higher. Of eight with a partial or stray path, it lowered one by 1.05 eV (75% of those barriers' mean). Of 11 with no barrier, it gave a saddle in one. ", "Energies are electronic ones, extrapolated to no smearing, with no zero-point, thermal or entropy terms and no spin–orbit coupling. They hold for this slab and coverage, and the slab's size wasn't varied for this case."], "doubts": ["Some of these results are doubtful; see the notes after them."], "reacting_bonds": {"mechanism_searched": "The molecule's F goes to Ga. Its H goes to NH. The proton goes by way of a second HF, which takes it and gives up one of its own.", "site_and_mechanism": "over two atoms that aren't bonded", "bonds_to_form": ["Ga85–F121", "F123–H122", "N92–H124"], "bonds_to_break": ["F121–H122", "F123–H124"]}, "outcome": "One saddle was found on the path. The step's largest rise is from the adsorbed complex to the products apart.", "values": [{"quantity": "barrier, for a later part of the step", "definition": "The energy of the saddle less that of the adsorbed complex. The path itself starts 0.36 eV above the latter, and no barrier between those two was calculated.", "eV": {"r²SCAN+rVV10": 2.15, "HSE06-D3(BJ)": 2.46, "rev-vdW-DF2": 2.16, "RPBE": 2.42}, "agreement": "The slab's 3 methods with dispersion span 0.31 eV, or 14% of r²SCAN+rVV10's value.", "zero_point_term_to_add_eV": {"r²SCAN+rVV10": -0.16}}, {"quantity": "saddle's energy from the gas, for a later part of the step", "definition": "The energy of the saddle less that of the reactants apart. It's negative where the saddle lies below the gas's level.", "eV": {"r²SCAN+rVV10": 0.9, "HSE06-D3(BJ)": 1.41, "rev-vdW-DF2": 1.15, "RPBE": 2.07}, "agreement": "The slab's 3 methods with dispersion agree on the sign, and span 0.51 eV, or 57% of r²SCAN+rVV10's value. RPBE, without dispersion, has the same sign as r²SCAN+rVV10.", "zero_point_term_to_add_eV": {"r²SCAN+rVV10": 0.0}}, {"quantity": "reverse barrier, for a part of the step", "definition": "The energy of the saddle less that of the path's end.", "eV": {"r²SCAN+rVV10": 0.26, "HSE06-D3(BJ)": 0.26, "rev-vdW-DF2": 0.26, "RPBE": 0.34}, "agreement": "The slab's 3 methods with dispersion span 0.00 eV, or 0% of r²SCAN+rVV10's value.", "zero_point_term_to_add_eV": {"r²SCAN+rVV10": -0.18}}, {"quantity": "largest rise", "definition": "Each method's own largest rise from one state to a later one, between the reactants and the products, among the states that it calculated. In r²SCAN+rVV10 it's from the adsorbed complex to the products apart. In r²SCAN+rVV10 its surface after the step lies 0.49 eV above the lowest product found, so a better way to the gas may need up to that much less.", "eV": {"r²SCAN+rVV10": 2.46, "HSE06-D3(BJ)": 2.63, "rev-vdW-DF2": 2.36, "RPBE": 2.42}, "agreement": "The slab's 3 methods with dispersion span 0.27 eV, or 11% of r²SCAN+rVV10's value.", "zero_point_term_to_add_eV": {"r²SCAN+rVV10": -0.06}}, {"quantity": "adsorption energy", "definition": "The energy of the adsorbed complex less that of the reactants apart. It's negative where the gas binds, before it reacts. Only places near the reacting sites were searched.", "eV": {"r²SCAN+rVV10": -1.25, "HSE06-D3(BJ)": -1.05, "rev-vdW-DF2": -1.01, "RPBE": -0.35}, "agreement": "The slab's 3 methods with dispersion agree on the sign, and span 0.24 eV, or 19% of r²SCAN+rVV10's value. RPBE, without dispersion, has the same sign as r²SCAN+rVV10.", "zero_point_term_to_add_eV": {"r²SCAN+rVV10": 0.16}}, {"quantity": "reaction energy", "definition": "The energy of the products apart less that of the reactants apart. It's negative where the step releases energy. The surface after was relaxed from this path's end, and may not be in its lowest form.", "eV": {"r²SCAN+rVV10": 1.21, "HSE06-D3(BJ)": 1.58, "rev-vdW-DF2": 1.35, "RPBE": 1.83}, "agreement": "The slab's 3 methods with dispersion agree on the sign, and span 0.37 eV, or 31% of r²SCAN+rVV10's value. RPBE, without dispersion, has the same sign as r²SCAN+rVV10.", "zero_point_term_to_add_eV": {"r²SCAN+rVV10": 0.11}}, {"quantity": "reaction energy to the lowest product found", "definition": "The same equation's energy, to the lowest product of a separate search over sites and conformers, which a learned potential proposed and DFT relaxed. No path to that product was calculated. This case's series take this value. Its route or site: over two bonded atoms. In it Ga85 is bonded to F97, F121, N81 and N79; N91 is bonded to H124, H103, Ga74 and Ga76; F121 is bonded to Ga85; H124 is bonded to N91.", "eV": {"r²SCAN+rVV10": 0.71, "HSE06-D3(BJ)": 0.92, "rev-vdW-DF2": 0.89, "RPBE": 1.41}, "agreement": "The slab's 3 methods with dispersion agree on the sign, and span 0.21 eV, or 30% of r²SCAN+rVV10's value. RPBE, without dispersion, has the same sign as r²SCAN+rVV10."}, {"quantity": "reaction energy before anything leaves", "definition": "The energy of the path's end less that of the reactants apart.", "eV": {"r²SCAN+rVV10": 0.64, "HSE06-D3(BJ)": 1.15, "rev-vdW-DF2": 0.89, "RPBE": 1.74}, "agreement": "The slab's 3 methods with dispersion agree on the sign, and span 0.51 eV, or 80% of r²SCAN+rVV10's value. RPBE, without dispersion, has the same sign as r²SCAN+rVV10.", "zero_point_term_to_add_eV": {"r²SCAN+rVV10": 0.18}}, {"quantity": "desorption energy of what leaves", "definition": "The energy of the products apart less that of the path's end. It includes the surface's relaxation afterwards, and no barrier to it was searched for. In r²SCAN+rVV10 its surface after the step lies 0.49 eV above the lowest product found, so a better way to the gas may need up to that much less.", "eV": {"r²SCAN+rVV10": 0.57, "HSE06-D3(BJ)": 0.43, "rev-vdW-DF2": 0.46, "RPBE": 0.1}, "agreement": "The slab's 3 methods with dispersion agree on the sign, and span 0.14 eV, or 25% of r²SCAN+rVV10's value. RPBE, without dispersion, has the same sign as r²SCAN+rVV10.", "zero_point_term_to_add_eV": {"r²SCAN+rVV10": -0.08}}], "states": {"about": "All of these are r²SCAN+rVV10's, unless a key names another method. An atom's number is its place in the cell, and a bonded neighbour is any atom within about 1.3 times the sum of the covalent radii, which at a saddle can be a mere contact. Energies count from the surface before the step, with any arriving gas far away. An imaginary wavenumber is from DFT's curvature along a direction that the optimiser's model gave, so its size is roughly a lower limit. Stiff vibrations are the harmonic ones above 1300 cm⁻¹, of the atoms around the reacting bonds alone. A slab's gap and edges are those of the whole thin slab at its k-points, surface states and underside included, so they aren't the material's own. Where a molecule has no bound empty level, its LUMO is a state of its box. The dipole is the whole cell's, and is positive where its positive end is on top. Bader's charges are from VASP's smooth valence density, in basins that critic2 found, and in tests lay up to 0.23 e from those of our DFT code (about 6% of Si's, and 10% of H's). ", "in_order": [{"state": "the surface before the step", "is": "a minimum", "stiff_vibrations_per_cm": [3362, 3362], "bonded_neighbours_Å": {"Ga85": "F97 1.78, N91 1.94, N79 1.94, N81 1.94", "N92": "H104 1.03, Ga86 1.94, Ga73 1.94, Ga75 1.94"}, "bader_charges_e": {"Ga85": 1.75, "N92": -1.53}, "gap_eV": {"r²SCAN+rVV10": 2.89, "HSE06-D3(BJ)": 3.85}, "band_edges_from_the_vacuum_eV": {"r²SCAN+rVV10": {"highest_filled": -8.09, "lowest_empty": -5.2}, "HSE06-D3(BJ)": {"highest_filled": -8.71, "lowest_empty": -4.86}}, "dipole_e_Å": -0.02}, {"state": "the first arriving gas", "is": "a molecule of HF", "lengths_Å": {"F121–H122": 0.92}, "stiff_vibrations_per_cm": [4055], "bonded_neighbours_Å": {"F121": "H122 0.92", "H122": "F121 0.92"}, "bader_charges_e": {"F121": -0.77, "H122": 0.77}, "homo_lumo_gap_eV": {"r²SCAN+rVV10": 9.72, "HSE06-D3(BJ)": 10.73}}, {"state": "the second arriving gas", "is": "a molecule of HF", "lengths_Å": {"F123–H124": 0.92}, "stiff_vibrations_per_cm": [4055], "bonded_neighbours_Å": {"F123": "H124 0.92", "H124": "F123 0.92"}, "bader_charges_e": {"F123": -0.77, "H124": 0.77}, "homo_lumo_gap_eV": {"r²SCAN+rVV10": 9.72, "HSE06-D3(BJ)": 10.73}}, {"state": "the adsorbed complex", "is": "a minimum off the path, the lowest that was found with the gas whole, which may lie at another site", "energy_eV": -1.25, "lengths_Å": {"F123–H122": 3.21, "F121–H122": 0.95, "F123–H124": 0.95, "H124–F98": 1.67, "H122–F97": 1.7}, "stiff_vibrations_per_cm": [3354, 3388, 3556, 3580], "bonded_neighbours_Å": {"F97": "Ga85 1.81", "F98": "Ga86 1.80", "F121": "H122 0.95", "H122": "F121 0.95", "F123": "H124 0.95", "H124": "F123 0.95"}, "bader_charges_e": {"F97": -0.75, "F98": -0.75, "F121": -0.81, "H122": 0.79, "F123": -0.81, "H124": 0.81, "sum over the atoms from the gas": -0.02}, "gap_eV": {"r²SCAN+rVV10": 2.9, "HSE06-D3(BJ)": 3.86}, "dipole_e_Å": -0.05}, {"state": "the path's start", "is": "a minimum", "energy_eV": -0.9, "lengths_Å": {"Ga85–F121": 2.06, "F123–H122": 3.07, "N92–H124": 3.0, "F121–H122": 1.03, "F123–H124": 0.95}, "other_bonds_since_the_reactants": "Ga87–F97 formed"}, {"state": "the saddle", "is": "a saddle", "energy_eV": 0.9, "lengths_Å": {"Ga85–F121": 1.94, "F123–H122": 1.15, "N92–H124": 1.24, "F121–H122": 1.14, "F123–H124": 1.22}, "angles_deg": {"H122–F121–Ga85": 124, "F121–H122–F123": 168, "H124–F123–H122": 102, "F123–H124–N92": 169}, "imaginary_wavenumber_per_cm": 790, "stiff_vibrations_per_cm": [1440, 1573, 1827, 3292, 3335], "bonded_neighbours_Å": {"Ga85": "N91 1.93, N81 1.97, N79 2.04, F121 1.94, F97 1.95", "N92": "H104 1.03, H124 1.24, Ga86 1.98, Ga75 2.12, Ga73 2.16", "F121": "H122 1.14, Ga85 1.94", "H122": "F121 1.14, F123 1.15", "F123": "H122 1.15, H124 1.22", "H124": "F123 1.22, N92 1.24"}, "bader_charges_e": {"Ga85": 1.83, "N92": -1.55, "F121": -0.76, "H122": 0.75, "F123": -0.73, "H124": 0.6}, "gap_eV": {"r²SCAN+rVV10": 2.88, "HSE06-D3(BJ)": 3.84}, "dipole_e_Å": -0.06, "other_bonds_since_the_reactants": "Ga87–F97 formed"}, {"state": "the path's end", "is": "a minimum", "energy_eV": 0.64, "lengths_Å": {"Ga85–F121": 1.87, "F123–H122": 0.98, "N92–H124": 1.04, "F121–H122": 1.45, "F123–H124": 1.7}, "stiff_vibrations_per_cm": [1600, 2916, 3146, 3316, 3344], "bonded_neighbours_Å": {"Ga85": "F121 1.87, F97 1.93, N91 1.93, N81 1.99, N79 2.08", "N92": "H104 1.03, H124 1.04, Ga86 1.98, Ga75 2.02", "F121": "Ga85 1.87", "H122": "F123 0.98", "F123": "H122 0.98", "H124": "N92 1.04"}, "bader_charges_e": {"Ga85": 1.84, "N92": -1.49, "F121": -0.76, "H122": 0.79, "F123": -0.81, "H124": 0.52}, "gap_eV": {"r²SCAN+rVV10": 2.83, "HSE06-D3(BJ)": 3.79}, "dipole_e_Å": -0.15, "other_bonds_since_the_reactants": "Ga87–F97 formed, and Ga73–N92 parted"}, {"state": "the surface after the step", "is": "a minimum", "lengths_Å": {"Ga85–F121": 1.83, "N92–H124": 1.04}, "stiff_vibrations_per_cm": [1619, 3100, 3324, 3348], "bonded_neighbours_Å": {"Ga85": "F121 1.83, F97 1.96, N91 1.96, N81 1.97, N79 2.11", "N92": "H104 1.03, H124 1.04, Ga86 1.96, Ga75 2.01", "F121": "Ga85 1.83", "H124": "N92 1.04"}, "bader_charges_e": {"Ga85": 1.85, "N92": -1.48, "F121": -0.75, "H124": 0.52}, "gap_eV": {"r²SCAN+rVV10": 2.83, "HSE06-D3(BJ)": 3.79}, "band_edges_from_the_vacuum_eV": {"r²SCAN+rVV10": {"highest_filled": -8.24, "lowest_empty": -5.41}, "HSE06-D3(BJ)": {"highest_filled": -8.88, "lowest_empty": -5.09}}, "dipole_e_Å": -0.11, "other_bonds_since_the_reactants": "Ga87–F97 formed, and Ga73–N92 parted"}, {"state": "the leaving gas", "is": "a molecule of HF", "lengths_Å": {"F123–H122": 0.92}, "stiff_vibrations_per_cm": [4054], "bonded_neighbours_Å": {"H122": "F123 0.92", "F123": "H122 0.92"}, "bader_charges_e": {"H122": 0.77, "F123": -0.77}, "homo_lumo_gap_eV": {"r²SCAN+rVV10": 9.71, "HSE06-D3(BJ)": 10.72}}]}, "structures": {"about": "Positions in Å of the reacting groups and the atoms that hold them, with the vacuum along +z. The minima and saddles are r²SCAN+rVV10's. The slab is periodic in its plane, so two bonded atoms may be printed a cell apart.", "the path's start": "Ga73 -2.47 4.57 15.87; Ga75 0.33 6.07 15.84; N79 -3.36 6.30 15.88; N81 -0.59 7.74 15.82; Ga85 -2.24 7.65 16.87; Ga86 0.16 3.00 16.70; N91 -3.28 9.28 16.73; N92 -0.74 4.71 16.72; F97 -1.17 8.52 18.21; H104 -0.91 4.93 17.71; F121 -2.56 6.47 18.54; H122 -3.49 6.03 18.60; F123 -1.73 3.58 19.19; H124 -1.01 2.97 19.15", "the saddle": "Ga73 -2.54 4.60 15.84; Ga75 0.33 6.09 15.79; N79 -3.37 6.31 15.89; N81 -0.62 7.73 15.83; Ga85 -2.26 7.67 16.92; Ga86 0.21 2.93 16.76; N91 -3.28 9.30 16.72; N92 -0.70 4.67 16.97; F97 -1.11 8.58 18.20; H104 -0.17 5.15 17.72; F121 -2.83 6.81 18.56; H122 -2.62 5.72 18.80; F123 -2.25 4.63 18.87; H124 -1.53 4.55 17.89", "the path's end": "Ga73 -2.74 4.55 15.71; Ga75 0.34 6.08 15.87; N79 -3.38 6.29 15.86; N81 -0.63 7.72 15.84; Ga85 -2.28 7.68 16.95; Ga86 0.25 2.89 16.78; N91 -3.26 9.32 16.69; N92 -0.39 4.72 17.16; F97 -1.10 8.49 18.24; H104 0.23 4.94 17.95; F121 -3.23 7.01 18.42; H122 -2.86 5.70 18.90; F123 -2.42 4.83 18.95; H124 -1.29 4.77 17.69"}, "notes_on_the_results": {"doubts": ["Another proposed path, which might be lower, came to nothing in DFT. It reacted in another way first.", "By the path's start F97 has already moved by over 1 Å, with Ga87–F97 formed. No saddle was located for that, and one may lie higher."]}, "run_times": ["search for the step's paths with the learned potential PET-MAD and D3(BJ) (124 atoms): 3,361 s on 16 vCPUs (AMD EPYC).", "starts for a second search with the learned potential PET-MAD and D3(BJ) (124 atoms): 297 s on 8 vCPUs (AMD EPYC).", "searches for saddles and their ends with a learned potential, and not DFT (124 atoms): 78 s on one shared H100.", "single points on a second search's paths with the learned potential PET-MAD and D3(BJ) (124 atoms): 294 s on 4 vCPUs (AMD EPYC).", "r²SCAN+rVV10 relaxation in VASP, with the learned potential PET-MAD choosing the steps, 9 runs (120 to 124 atoms): 521 to 1,577 s each on 32 vCPUs (AMD EPYC).", "r²SCAN+rVV10 single point in VASP, after a rough start in RPBE, 12 runs (120 to 124 atoms): 305 to 837 s each on 32 vCPUs (AMD EPYC, Intel Xeon).", "r²SCAN+rVV10 relaxation of a molecule in VASP, with the learned potential PET-MAD choosing the steps, 2 runs (2 atoms): 58 to 112 s each on 8 vCPUs (AMD EPYC).", "r²SCAN+rVV10 single point of a molecule in VASP, after a rough start in RPBE, 2 runs (2 atoms): 81 to 94 s each on 8 vCPUs (AMD EPYC).", "r²SCAN+rVV10 search for saddles and their ends in VASP, with the learned potential PET-MAD choosing the steps (124 atoms): 23,723 s on 32 vCPUs (Intel Xeon).", "search for the lowest product with the learned potential PET-MAD and D3(BJ), 2 runs (122 to 124 atoms): 254 to 312 s each on 16 vCPUs (AMD EPYC).", "first guesses at the step's saddles with the learned potential PET-MAD and D3(BJ) (122 atoms): 215 s on 16 vCPUs (AMD EPYC).", "relaxations with a learned potential, and not DFT (122 atoms): 40 s on one shared H100.", "checks of the proposed structures with the learned potential PET-MAD and D3(BJ) (122 atoms): 21 s on 8 vCPUs (AMD EPYC).", "rev-vdW-DF2 single point in VASP, after a rough start in RPBE, 6 runs (120 to 124 atoms): 302 to 380 s each on 16 vCPUs (AMD EPYC, Intel Xeon).", "RPBE single point in VASP, after a rough start in RPBE, 6 runs (120 to 124 atoms): 270 to 376 s each on 16 vCPUs (AMD EPYC, Intel Xeon).", "HSE06-D3(BJ) single point in VASP, after a rough start in RPBE, 6 runs (120 to 124 atoms): 808 to 1,345 s each on 32 vCPUs (AMD EPYC, Intel Xeon).", "rev-vdW-DF2 single point of a molecule in VASP, after a rough start in RPBE, 2 runs (2 atoms): 20 to 34 s each on 8 vCPUs (AMD EPYC, Intel Xeon).", "RPBE single point of a molecule in VASP, after a rough start in RPBE, 2 runs (2 atoms): 10 to 20 s each on 8 vCPUs (AMD EPYC, Intel Xeon).", "HSE06-D3(BJ) single point of a molecule in VASP, after a rough start in RPBE, 2 runs (2 atoms): 15 to 30 s each on 8 vCPUs (AMD EPYC, Intel Xeon).", "r²SCAN+rVV10 force constants by finite differences in VASP, 5 runs (120 to 124 atoms): 6,016 to 12,246 s each on 32 vCPUs (AMD EPYC, Intel Xeon).", "r²SCAN+rVV10 force constants by finite differences in VASP, 2 runs (2 atoms): 168 to 263 s each on 8 vCPUs (AMD EPYC, Intel Xeon)."]}